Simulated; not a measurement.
{"formula": "BaPu(PO4)2", "space_group": "C2/m", "property": "Bader charges", "method": {"name": "r²SCAN+U (U = 1 eV on Pu), with Bader's analysis of the density", "program": "our DFT code", "known_error": "In our tests on over 100 crystals, our DFT code's and VASP's mean charges of an element differed by 0.01 e in the median, and by about 0.3 e at most, in perchlorates, where our DFT code's match a calculation with all the electrons."}, "notes": ["Sites are numbered by element in the order of the structure's list, and are given only where an element's atoms differ by 0.05 e or more.", "A Bader charge is not an oxidation state: in a salt it's usually smaller, and in an alloy it also counts how the atoms share the space.", "Our own script averages the atoms' charges, and gives any maximum of the density on a bond between two like atoms of a non-metal or metalloid to those atoms.", "The values leave out spin–orbit coupling.", "The remaining notes are on the crystal's structure and ground state.", "r²SCAN+U can choose the wrong magnetic order, or give one to a crystal that really has none."], "caution": "The crystal's structure or ground state is in some doubt; see the notes after the results.", "structure": {"cell": {"a": 8.264, "b": 5.374, "c": 8.312, "beta": 93.25}, "sites": [["Ba", "2a", 0, 0, 0], ["Pu", "2c", 0, 0, 0.5], ["P", "4i", 0.3812, 0, 0.7292], ["O", "4i", 0.2579, 0, 0.582], ["O", "4i", 0.3107, 0, 0.8928], ["O", "8j", 0.0124, 0.2645, 0.289]], "relaxed_in": "r²SCAN+U (U = 1 eV on Pu)", "starting_structure": "a calculated one from the Open Quantum Materials Database"}, "values": {"mean_charges_e": {"Ba": 1.72, "Pu": 2.67, "P": 3.87, "O": -1.52}, "charges_of_unlike_sites_e": {"O1": -1.49, "O2": -1.57, "O3": -1.51}, "mean_basin_volumes_Å3": {"Ba": 25.3, "Pu": 16.4, "P": 2.9, "O": 16.7}}, "ground_state": {"method": "r²SCAN+U", "program": "our DFT code", "energy_above_hull_meV_per_atom": 55, "magnetic_order": "ferromagnetic", "kind_of_order_is_decided_in_this_method": false}, "notes_on_the_results": {"notes": ["The remaining notes are on the crystal's structure and ground state.", "The crystal lies 55 meV per atom above another structure of this formula, one built by analogy with a form of BaNpP₂O₈, in space group C2/c.", "The ground state's moments on plutonium are the spins alone, without the orbital moments that spin–orbit coupling brings. The real moments on plutonium, and their order, may be quite different, or they may vanish.", "The magnetic order is undecided, since the lowest states are too close to rank with confidence."]}, "run_times": {"this_property": ["Our DFT code, r²SCAN+U single point with Bader charges (12 atoms, 240 k-points, spin-polarised): 27 s on 16 vCPUs (AMD EPYC)."]}}